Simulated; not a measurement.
{"formula": "SrCaSn", "space_group": "Pnma", "property": "point defect", "of": {"defect": "Sr vacancy"}, "method": {"name": "HSE06 supercell at one k-point, with the atoms held where r²SCAN left them after a search in PBEsol, and corrected for its size", "program": "VASP 6.6.1, with our DFT code for the band gap and the permittivities, and pydefect 0.10.1 for the correction"}, "notes": ["Charges from +2 to −2 were calculated, in a supercell of 48 atoms whose images lie 12.8 Å apart. There, at one mean-value k-point, away from Γ, VASP relaxed 17 defect structures with PBEsol, and then, with r²SCAN, the best at each charge that the defect held. A relaxation stops, often at its first step in the second functional, once it is predicted to gain under 4 meV more in the first or 8 meV in the second, and that gain is counted. One that runs out of steps may have up to 50 meV left. The size correction (after Kumagai and Oba) uses a static permittivity of 22 to 23 by axis.", "At a charge of 0 or above, the vacancy's holes can bond the anions around it in many ways. So further starting structures brought those anions together, or moved one towards the empty site. The most promising new structures, if any, were also relaxed in r²SCAN, and count where it finds them clearly lower. A still lower one isn't ruled out.", "A shallow level's depth isn't the hybrid's own, since the model takes its mass and permittivity from the study in r²SCAN."], "caution": "Some of these results are doubtful; see the notes after them.", "structure": {"cell": {"a": 8.455, "b": 5.17, "c": 9.609}, "sites": [["Sr", "4c", 0.0211, 0.25, 0.1821], ["Ca", "4c", 0.1488, 0.25, 0.5714], ["Sn", "4c", 0.2652, 0.25, 0.8916]], "relaxed_in": "r²SCAN", "starting_structure": "a measured one from the Crystallography Open Database"}, "values": {"host_band_gap_eV": 0.67, "stable_charges": [0, -1, -2], "transition_levels": [{"charges": "0/-1", "above_valence_band_eV": 0.01, "below_conduction_band_eV": 0.66, "kind": "shallow acceptor"}, {"charges": "-1/-2", "above_valence_band_eV": 0.05, "below_conduction_band_eV": 0.62, "kind": "shallow acceptor"}]}, "ground_state": {"method": "r²SCAN", "program": "our DFT code", "energy_above_hull_meV_per_atom": 0, "magnetic_order": "none"}, "notes_on_the_results": {"notes": ["VASP then ran HSE06 on three of the defect's structures and on the perfect cell, with the atoms held. Those are the states that were stable in r²SCAN or might become so, and the hybrid hasn't tested any other charge. The valence-band top is the perfect cell's highest level, moved by r²SCAN's step from its k-point to the true top, and the gap of 0.7 eV is HSE06's by our DFT code. These values leave out spin–orbit coupling, which narrows the ground state's gap by 0.04 eV.", "As the Fermi level rises through the gap, the defect's charge goes from 0 to −1, then −2. (0/−1) is shallow: no deeper state of its hole was found, and a hydrogen-like model with a calculated band mass of 0.45 free-electron masses binds it by roughly 0.012 eV. (−1/−2) is shallow: no deeper state of its hole was found, and a hydrogen-like model with a calculated band mass of 0.45 free-electron masses binds it by roughly 0.047 eV. No positive state was found to be stable in the gap (though the crossing (+1/−2) lies only 0.06 eV inside the valence band).", "Counting from the valence-band top, the study from r²SCAN's energies, in the same gap, has (0/−1) shallow, about 0.012 eV from the valence-band top by a hydrogen-like model; (−1/−2) shallow, about 0.047 eV from the valence-band top by a hydrogen-like model.", "At a charge of −2, its 5 nearest Sn (at first 3.47 to 3.74 Å away) move about 0.2 Å outwards, and its 6 nearest Ca (at first 3.79 to 3.98 Å away) move by 0.1 to 0.3 Å inwards.", "In HSE06 some of the charge is in a band at a charge of −1, so that state is left out.", "These further numbers aren't settled. A state at a charge of −1 isn't counted, since some of the charge is in a band. If it is counted, then by HSE06's own states, at +1, −1 and −2, (−1/−2) lies 0.24 eV above the valence-band top. The energy of so spread a hole depends on the cell. At its one k-point, the perfect crystal's highest filled level lies 0.08 eV below the valence-band top, and the hole gains up to 0.08 eV by exchange with itself.", "The remaining notes are on the crystal's structure and ground state.", "At its size, the gap in r²SCAN is typically 20 to 40% too narrow, by our tests, and can be under half the real one."], "on_the_method": {"known_error": "This sort of defect wasn't checked systematically, but donors' levels deeper than 0.1 eV were 0.3 eV from measured ones on average, and anion vacancies' 0.5 eV."}}, "run_times": {"this_property": ["Our DFT code, r²SCAN single point, 2 runs (12 atoms): 11 s (24 k-points) and 19 s (90 k-points) on 4 vCPUs (AMD EPYC).", "Our DFT code, HSE06 single point with band energies (12 atoms, 54 k-points, bands at 4 k-points): 2.5 min on 32 vCPUs (AMD EPYC).", "Our DFT code, r²SCAN single point with band energies (12 atoms, 54 k-points, bands at 4 k-points): 13 s on 4 vCPUs (AMD EPYC).", "Our DFT code, r²SCAN DFPT Γ-point phonons, permittivity and Born charges with their ground state (12 atoms, 90 k-points, further k-points of its own for the field's response): 2.3 min on 16 vCPUs (AMD EPYC).", "pydefect, finite-size charge corrections, 17 runs: 2 to 5 s each on 4 vCPUs (AMD EPYC), summing to 43 s.", "Its runs, timed or not, include those on the perfect crystal, and the semilocal search for the defect's structures."]}}